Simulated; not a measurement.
{"material": "amorphous SiO₂/largely crystalline HfO₂ with an oxide layer of 75% Y and 25% P", "family": "dipole layers between amorphous silica and largely crystalline hafnia", "design": {"dopant": "P", "codopant": "Y", "share": 75}, "added_cations_1e14_per_cm2": {"P": 1.81, "Y": 5.44}, "method": "Learned potentials made this structure. NEP89 quenched the two films, and PET-MAD relaxed them, and then, with every mass set to 25 u, melted the middle of the stack at 5000 K, held it at 3200 K for 4.5 ps, cooled it to 1400 K in 9 ps and then to 100 K, and relaxed it. r²SCAN at 500 eV (PAW, Γ point, dipole correction) then relaxed it for up to 12 steps, towards 0.12 eV/Å. Atoms tagged 0 stayed where the potentials put them, and those tagged 2 moved as one body. The undoped stacks' and crystalline oxides' values were calculated beforehand in the DFT code, with the same PAW files. A threshold shift is the vacuum step of a blank, which is the same stack with a layer of HfO₂, less this stack's. In trials with P alone, no chain of bonds joined the silica to the hafnia in 3 of 16 cells. The shift of such a cell is that of two separate faces with the oxide between them, and not of a bonded gate stack.", "check_against_measurements": "This method missed its check: for six elements, differences between mean shifts were 0.32 V off, where 0.25 was allowed and predicting no change gives 0.44. That supports a large change's direction, and not its size. The other quantities are unchecked. No measured shift was compared for P. Measured with Y alone, in other stacks: −0.14 V for 0.1 nm of its oxide, and −0.22 V for 0.7 nm (Zheng et al., IEEE Transactions on Electron Devices, 2022).", "limits": "There is no silicon channel, gate metal or fixed charge, and the layer was put at the interface by hand. The potentials have no explicit long-range electrostatics. PET-MAD's energies favour large dipoles more than r²SCAN's do, so it probably exaggerates differences between layers. The slab's free faces can set its gap. The melt's height is fixed by an assumed volume for each oxide, which the added thickness mostly repeats.", "note": "This is one small glass. Its step scatters from glass to glass by 0.6 to 1.2 V, depending on the layer, so only the mean of many is a prediction. A state's shares are as the DFT code divides it among the atoms, and another division would give other shares.", "zero_of_the_shifts": "The blank only adds HfO₂ to HfO₂, which should shift nothing, yet its vacuum step lies 0.26 ± 0.05 V from that of the stack with no layer, for an unknown cause. So the zero of these shifts is unsure by about that much, and those from the blank were mostly more negative than the measured ones.", "threshold_shift_of_all_cells_V": {"mean": -0.339, "standard_error": 0.076, "cells": 128, "mean_from_the_stack_with_no_layer": -0.074}, "r2SCAN": {"vacuum_step_hafnia_less_silica_eV": -1.185, "slab_gap_eV": 3.718, "highest_filled_state_shares": {"O": 0.94, "Si": 0.01, "Hf": 0.0, "Y": 0.05, "P": 0.0}, "lowest_empty_state_shares": {"O": 0.4, "Si": 0.0, "Hf": 0.6, "Y": 0.0, "P": 0.0}, "threshold_shift_V": -0.645, "largest_force_left_eV_per_angstrom": 0.539, "dopants": {"P": {"effective_coordination_number": 3.94, "oxygen_bond_angstrom": 1.536, "share_of_its_oxygens_on_Si": 0.0, "share_of_its_oxygens_on_Hf": 0.5}, "Y": {"effective_coordination_number": 5.25, "oxygen_bond_angstrom": 2.255, "share_of_its_oxygens_on_Si": 0.23, "share_of_its_oxygens_on_Hf": 0.54}}, "Si_O_Si_bridges": 45, "oxygens_on_one_Si": 6, "O_O_bonds": 0}, "structure_from_the_learned_potentials": {"cell_angstrom": [10.5, 10.5, 29.0], "elements": "O O Si O O Si O O O O Si Si O Si O O Si Si Si O Si O O O Si Si O O O O Si Si O O O O Si O O O O O Si O Si Si O Si O O O O Si O O O O O O O O Si O Si Si Si O O Si O O O O O Hf O O O O O O Hf Hf Hf Hf O Hf Hf O O O O O O O Hf O Hf O O O O O O Hf O Hf Hf O O Hf O Hf O O O O O Hf Hf Hf O O Hf O O O Hf O O O Hf Hf O O Hf O O O O Hf Hf O O O O O Y P Y Y P O O Y O O O O Y O O Y O O O", "tags": "1001110011011110011100101001010001101000000101000011000101100111111101012112212121111221111122222121122112221122212211111111222211122122121122221111111111111111111111", "positions_angstrom": [[0.056, 6.686, 16.162], [4.109, 6.675, 7.151], [1.584, 4.051, 7.674], [9.438, 7.349, 10.689], [7.585, 4.942, 10.593], [0.957, 3.786, 10.878], [2.352, 7.379, 5.398], [8.678, 5.124, 7.291], [3.146, 1.61, 9.813], [8.775, 3.079, 9.271], [1.629, 8.667, 6.118], [8.429, 3.588, 10.746], [0.664, 7.4, 12.883], [1.999, 9.045, 9.223], [2.639, 1.806, 13.607], [1.655, 8.47, 7.745], [7.398, 9.168, 8.207], [6.187, 7.131, 12.511], [8.482, 8.664, 10.996], [1.567, 3.754, 17.736], [3.836, 0.393, 5.976], [2.869, 3.189, 7.206], [4.874, 7.885, 13.066], [0.127, 3.354, 7.51], [4.328, 8.625, 14.408], [7.943, 5.652, 5.927], [7.91, 9.407, 5.107], [1.499, 8.058, 10.412], [6.96, 10.434, 7.287], [3.576, 9.513, 9.438], [5.672, 6.67, 7.571], [6.789, 10.482, 5.666], [5.194, 10.15, 5.426], [1.151, 10.43, 9.491], [6.94, 6.456, 13.783], [5.534, 3.272, 6.332], [0.249, 7.989, 11.46], [0.074, 8.82, 5.63], [6.182, 8.06, 8.267], [6.534, 6.389, 6.24], [7.602, 4.289, 5.055], [2.514, 9.981, 5.724], [3.943, 3.288, 5.977], [5.614, 1.015, 9.75], [9.007, 8.393, 5.833], [5.802, 2.164, 10.95], [3.984, 0.674, 7.582], [2.973, 6.073, 6.145], [8.116, 2.613, 6.958], [3.692, 1.853, 5.222], [0.877, 2.085, 11.074], [1.481, 4.174, 9.356], [9.042, 3.619, 7.806], [3.614, 4.779, 5.323], [7.008, 1.477, 5.022], [5.591, 6.271, 11.214], [8.846, 6.849, 5.28], [2.938, 7.914, 14.846], [4.896, 1.509, 12.143], [8.65, 8.45, 7.432], [5.913, 5.393, 8.539], [4.178, 0.534, 9.146], [9.827, 9.433, 11.723], [1.866, 0.954, 10.518], [3.631, 0.79, 12.88], [6.024, 5.093, 10.184], [7.395, 2.431, 11.371], [5.306, 3.636, 10.426], [7.038, 2.917, 5.792], [7.926, 9.48, 9.703], [1.665, 5.462, 6.896], [1.918, 4.419, 11.944], [0.472, 6.028, 23.972], [9.542, 4.402, 18.425], [2.715, 4.237, 19.906], [8.112, 7.769, 21.963], [5.392, 0.774, 22.158], [1.235, 8.006, 18.242], [8.156, 2.518, 23.917], [6.63, 0.462, 18.006], [0.467, 2.528, 23.977], [5.246, 9.485, 18.682], [2.607, 7.735, 19.812], [10.498, 6.309, 18.118], [1.007, 7.854, 14.798], [0.465, 9.531, 23.978], [6.864, 4.269, 23.544], [7.866, 7.754, 19.821], [9.238, 9.559, 20.308], [4.011, 9.534, 20.347], [8.16, 9.623, 15.797], [6.839, 5.88, 19.717], [8.112, 4.267, 21.959], [8.156, 9.514, 23.923], [5.391, 4.274, 22.154], [1.614, 7.779, 23.549], [0.142, 0.776, 22.161], [2.678, 0.812, 19.835], [2.862, 7.785, 21.962], [3.982, 2.534, 20.245], [9.147, 0.733, 18.282], [8.112, 0.766, 21.965], [5.391, 7.777, 22.156], [6.895, 2.727, 19.388], [8.06, 0.909, 16.419], [0.14, 7.779, 22.162], [4.276, 2.524, 22.444], [6.863, 7.769, 23.548], [6.656, 2.328, 16.086], [4.082, 10.156, 13.895], [1.612, 0.779, 23.552], [8.161, 6.013, 23.918], [9.527, 2.523, 22.446], [3.988, 0.573, 18.298], [5.715, 2.522, 23.972], [2.908, 9.53, 23.922], [2.666, 5.072, 15.893], [1.444, 2.626, 20.038], [8.121, 4.346, 19.87], [0.088, 9.568, 18.786], [0.016, 2.475, 18.563], [1.522, 5.877, 19.499], [2.432, 0.132, 11.844], [7.775, 0.822, 19.816], [2.863, 4.277, 21.958], [2.913, 6.029, 23.913], [2.91, 2.532, 23.92], [9.529, 6.023, 22.446], [0.621, 9.731, 14.754], [9.209, 7.872, 18.306], [1.498, 9.541, 20.205], [9.525, 9.526, 22.449], [6.861, 0.769, 23.549], [6.702, 9.566, 20.149], [5.719, 6.022, 23.968], [4.28, 6.026, 22.44], [9.287, 6.145, 20.324], [0.141, 4.274, 22.16], [3.947, 5.987, 20.307], [9.28, 2.449, 20.272], [1.617, 4.276, 23.547], [4.275, 9.526, 22.447], [5.714, 9.522, 23.975], [2.862, 0.783, 21.965], [6.408, 5.641, 16.539], [3.943, 7.921, 18.354], [9.036, 1.611, 14.444], [0.545, 0.869, 13.464], [2.846, 3.956, 16.881], [2.844, 3.981, 13.833], [5.257, 6.182, 18.249], [9.673, 2.926, 15.049], [9.688, 2.46, 16.558], [6.59, 7.982, 18.146], [5.277, 2.265, 17.786], [1.17, 0.76, 18.347], [0.593, 2.958, 14.5], [4.869, 4.14, 13.713], [9.87, 3.994, 11.358], [7.228, 7.67, 15.855], [7.227, 8.284, 11.915], [5.355, 8.619, 15.638], [6.582, 4.345, 14.818], [3.88, 4.344, 18.069], [8.854, 4.153, 14.809], [3.469, 2.712, 16.302]]}, "structure_after_r2SCAN": {"cell_angstrom": [10.5, 10.5, 29.0], "elements": "O O Si O O Si O O O O Si Si O Si O O Si Si Si O Si O O O Si Si O O O O Si Si O O O O Si O O O O O Si O Si Si O Si O O O O Si O O O O O O O O Si O Si Si Si O O Si O O O O O Hf O O O O O O Hf Hf Hf Hf O Hf Hf O O O O O O O Hf O Hf O O O O O O Hf O Hf Hf O O Hf O Hf O O O O O Hf Hf Hf O O Hf O O O Hf O O O Hf Hf O O Hf O O O O Hf Hf O O O O O Y P Y Y P O O Y O O O O Y O O Y O O O", "tags": "1001110011011110011100101001010001101000000101000011000101100111111101012112212121111221111122222121122112221122212211111111222211122122121122221111111111111111111111", "positions_angstrom": [[-0.772, 7.208, 15.874], [4.109, 6.675, 7.151], [1.584, 4.051, 7.674], [9.272, 7.499, 10.691], [7.554, 5.002, 10.64], [0.919, 3.84, 10.82], [2.352, 7.379, 5.398], [8.678, 5.124, 7.291], [3.118, 1.661, 9.787], [8.719, 3.127, 9.271], [1.629, 8.667, 6.118], [8.39, 3.643, 10.748], [0.484, 7.514, 12.854], [1.953, 9.085, 9.224], [2.597, 1.951, 13.647], [1.655, 8.47, 7.745], [7.398, 9.168, 8.207], [6.052, 7.456, 12.334], [8.405, 8.878, 10.957], [0.972, 4.722, 17.344], [3.836, 0.393, 5.976], [2.869, 3.189, 7.206], [4.668, 8.129, 12.808], [0.127, 3.354, 7.51], [4.185, 8.74, 14.245], [7.943, 5.652, 5.927], [7.91, 9.407, 5.107], [1.382, 8.117, 10.399], [6.96, 10.434, 7.287], [3.531, 9.552, 9.465], [5.672, 6.67, 7.571], [6.789, 10.482, 5.666], [5.194, 10.15, 5.426], [1.135, 10.487, 9.508], [6.903, 6.943, 13.606], [5.534, 3.272, 6.332], [0.114, 8.107, 11.427], [0.074, 8.82, 5.63], [6.182, 8.06, 8.267], [6.534, 6.389, 6.24], [7.602, 4.289, 5.055], [2.514, 9.981, 5.724], [3.943, 3.288, 5.977], [5.564, 1.075, 9.788], [9.007, 8.393, 5.833], [5.763, 2.257, 10.948], [3.984, 0.674, 7.582], [2.973, 6.073, 6.145], [8.116, 2.613, 6.958], [3.692, 1.853, 5.222], [0.884, 2.151, 11.081], [1.479, 4.191, 9.32], [9.042, 3.619, 7.806], [3.614, 4.779, 5.323], [7.008, 1.477, 5.022], [5.595, 6.462, 11.09], [8.846, 6.849, 5.28], [2.703, 8.316, 14.646], [4.835, 1.715, 12.175], [8.65, 8.45, 7.432], [5.913, 5.393, 8.539], [4.15, 0.566, 9.152], [9.761, 9.593, 11.681], [1.866, 1.004, 10.533], [3.615, 0.942, 12.936], [6.014, 5.184, 10.184], [7.355, 2.485, 11.355], [5.271, 3.743, 10.464], [7.038, 2.917, 5.792], [7.958, 9.658, 9.618], [1.665, 5.462, 6.896], [1.881, 4.597, 11.796], [-0.064, 6.881, 23.451], [8.971, 5.141, 18.018], [2.223, 5.107, 19.409], [7.576, 8.622, 21.442], [4.856, 1.627, 21.637], [0.702, 8.705, 17.702], [7.62, 3.37, 23.397], [6.118, 1.269, 17.567], [-0.07, 3.381, 23.456], [4.738, 10.332, 18.255], [2.122, 8.54, 19.285], [9.887, 7.023, 17.898], [0.776, 8.011, 14.739], [-0.071, 10.384, 23.457], [6.328, 5.122, 23.024], [7.312, 8.614, 19.349], [8.736, 10.393, 19.773], [3.468, 10.388, 19.852], [7.495, 10.259, 15.399], [6.251, 6.777, 19.263], [7.576, 5.119, 21.439], [7.62, 10.367, 23.403], [4.855, 5.127, 21.634], [1.078, 8.632, 23.028], [-0.394, 1.629, 21.64], [2.141, 1.655, 19.302], [2.326, 8.638, 21.441], [3.464, 3.412, 19.676], [8.647, 1.501, 17.769], [7.576, 1.618, 21.444], [4.855, 8.63, 21.636], [6.325, 3.525, 18.921], [7.572, 1.56, 15.952], [-0.397, 8.631, 21.641], [3.74, 3.377, 21.923], [6.326, 8.622, 23.027], [6.205, 2.958, 15.616], [4.21, 10.372, 13.963], [1.076, 1.632, 23.031], [7.625, 6.866, 23.397], [8.991, 3.376, 21.926], [3.491, 1.418, 17.805], [5.179, 3.375, 23.451], [2.372, 10.383, 23.402], [1.91, 5.803, 15.292], [0.924, 3.446, 19.524], [7.439, 5.182, 19.33], [-0.397, 10.344, 18.227], [-0.535, 3.283, 18.106], [0.959, 6.717, 19.187], [2.448, 0.237, 11.888], [7.276, 1.623, 19.33], [2.327, 5.13, 21.438], [2.377, 6.882, 23.392], [2.374, 3.385, 23.4], [8.993, 6.876, 21.925], [0.292, 9.877, 14.67], [8.658, 8.688, 17.798], [0.987, 10.339, 19.634], [8.989, 10.378, 21.929], [6.325, 1.622, 23.028], [6.167, 10.417, 19.746], [5.183, 6.875, 23.448], [3.744, 6.878, 21.92], [8.751, 6.995, 19.77], [-0.395, 5.126, 21.64], [3.421, 6.845, 19.785], [8.723, 3.236, 19.773], [1.081, 5.129, 23.026], [3.739, 10.379, 21.927], [5.178, 10.375, 23.455], [2.326, 1.636, 21.445], [6.457, 6.09, 16.467], [3.438, 8.802, 17.831], [8.896, 1.859, 14.144], [0.471, 1.035, 13.419], [2.207, 4.872, 16.44], [2.745, 4.212, 13.656], [4.845, 7.1, 17.477], [9.431, 3.305, 14.515], [9.214, 3.26, 16.069], [6.118, 8.876, 17.72], [4.782, 3.09, 17.308], [0.656, 1.574, 17.815], [0.408, 3.245, 14.163], [4.685, 4.768, 13.727], [9.853, 4.045, 11.299], [7.38, 8.144, 15.655], [7.029, 8.65, 11.735], [5.163, 8.295, 15.44], [6.531, 4.96, 14.59], [3.28, 5.392, 17.487], [8.615, 4.391, 13.884], [2.826, 3.572, 15.972]]}, "run_times": ["melt and quench of 2 cells with the learned potential PET-MAD, 64 runs (166 atoms): 2,109 to 5,119 s each on 4 vCPUs (AMD EPYC, Intel Xeon).", "r²SCAN relaxation, 128 runs (166 atoms): 110 to 1,414 s each on 16 vCPUs (AMD EPYC, Intel Xeon).", "HSE06 single point, 4 runs (166 atoms): 738 to 1,141 s each on 16 vCPUs (Intel Xeon)."]}